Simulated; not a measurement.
{"formula": "GdTa4O12", "space_group": "Pm", "property": "Bader charges", "method": {"name": "r²SCAN, with Bader's analysis of the density", "program": "our DFT code", "known_error": "In our tests on over 100 crystals, our DFT code's and VASP's mean charges of an element differed by 0.01 e in the median, and by about 0.3 e at most, in perchlorates, where our DFT code's match a calculation with all the electrons."}, "notes": ["Sites are numbered by element in the order of the structure's list, and are given only where an element's atoms differ by 0.05 e or more.", "A Bader charge is not an oxidation state: in a salt it's usually smaller, and in an alloy it also counts how the atoms share the space.", "Our own script averages the atoms' charges, and gives any maximum of the density on a bond between two like atoms of a non-metal or metalloid to those atoms.", "The values leave out spin–orbit coupling.", "The remaining notes are on the crystal's structure and ground state.", "r²SCAN can choose the wrong magnetic order, or give one to a crystal that really has none."], "caution": "The crystal's structure or ground state is in some doubt; see the notes after the results.", "values": {"mean_charges_e": {"Gd": 2.2, "Ta": 3.07, "O": -1.21}, "charges_of_unlike_sites_e": {"O1": -1.29, "O2": -0.9, "O3": -1.19, "O4": -1.2, "O5": -1.26, "O6": -1.24, "O7": -1.19, "O8": -1.25}, "mean_basin_volumes_Å3": {"Gd": 13.7, "Ta": 9.1, "O": 14.8}}, "structure": {"cell": {"a": 5.4, "b": 7.863, "c": 5.457, "beta": 90.64}, "sites": [["Gd", "1a", 0, 0, 0], ["Ta", "2c", 0.0021, 0.2688, 0.5303], ["Ta", "2c", 0.5001, 0.2567, 0.0361], ["O", "1a", 0.5735, 0, 0.0622], ["O", "1a", 0.9477, 0, 0.5338], ["O", "1b", 0.0916, 0.5, 0.5447], ["O", "1b", 0.4495, 0.5, 0.0143], ["O", "2c", 0.2049, 0.2065, 0.2521], ["O", "2c", 0.2598, 0.1956, 0.7758], ["O", "2c", 0.7143, 0.2812, 0.3278], ["O", "2c", 0.7888, 0.2527, 0.8262]], "relaxed_in": "r²SCAN", "starting_structure": "a calculated one from the Materials Project"}, "ground_state": {"method": "r²SCAN", "program": "our DFT code", "energy_above_hull_meV_per_atom": 98, "magnetic_order": "ferromagnetic", "kind_of_order_is_decided_in_this_method": false}, "notes_on_the_results": {"notes": ["The remaining notes are on the crystal's structure and ground state.", "The crystal's relaxation began in space group Amm2 with 17 atoms in the primitive cell, and didn't keep that symmetry.", "The magnetic order is undecided, since the lowest states are too close to rank with confidence.", "The gap depends on the order: in r²SCAN and on the same k-points, another state, with opposed spins and no net moment, has a gap that is 0.07 eV wider.", "In r²SCAN, a gap as narrow as this crystal's is often half the real one, or less."]}, "run_times": {"this_property": ["Our DFT code, r²SCAN single point with Bader charges (68 atoms, 128 k-points, spin-polarised): 31 min on 16 vCPUs (AMD EPYC)."]}}